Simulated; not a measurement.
{"step": "WO(OH)* → WO2* + H*", "face": "tetragonal WSi₂(112)", "about": "Part of a network of reactions for the thermal atomic layer deposition of WSi2 on itself. The slab was cut from the crystal at rev-vdW-DF2's lattice (a = 3.226, c = 7.858 Å), and is 8.4 Å thick, with its lowest 57% of atoms held and Si outermost. In rev-vdW-DF2 it had the lowest surface energy of 19 endings of 9 low-index faces that aren't polar, each in its smallest cell, at chemical potentials midway between those of the film's equilibria with its two neighbouring solids. In rev-vdW-DF2's tests of this slab with Cl, CO and an adatom, a finer k-mesh than the energies' moved an energy of adsorption by up to 0.005 eV (0.3%), a wider cell (where the site was the same) by 0.04 eV (2.4%), and more held layers by 0.09 eV (5.5%), where the percentages are of those energies' mean size. Its outer atoms shift off their symmetric places, in patterns that lie within 0.02 eV a cell of one another. The film is taken to be this form of the crystal, though it may grow in another, or be amorphous.", "method": "Plane-wave PAW DFT in our DFT code. rev-vdW-DF2 made the structures and vibrations, from starts that learned potentials proposed, and r²SCAN+rVV10, optB88-vdW and RPBE are single points on those structures. optB88-vdW is close kin to rev-vdW-DF2, so their agreement shows little, and RPBE has no dispersion, so it binds large fragments too weakly. A star marks what is adsorbed. Each fragment is alone in its cell on a clean face, where a film that grows is crowded and rough. Energies are electronic, with no zero-point energy unless they say so. The slab is W24Si60, with its lowest 48 atoms held, in a cell of 1.24 nm² by 25 Å, with a dipole correction. Its k-mesh is 2×2 shifted for structures and 3×3 for energies, which are extrapolated from a Gaussian smearing of 0.2 eV. Each energy had a search for lower electronic states. rev-vdW-DF2's also tested for a magnet, and the other methods have spin only where it found one. Wavenumbers are with the slab held still, so by the reduced mass the stretch of a bond to one of its atoms is too low, by up to about half where that atom is much the lighter. Reactants and products are each at their lowest found, and apart, from runs that aren't among those timed here. Atoms count as bonded within 1.22 times the sum of their covalent radii plus 0.1 Å, and hollows of different stacking aren't told apart.", "search": "The learned potential PET-MAD began 18 scans and 40 guesses with the bonds half made, and refined the lowest, which it also tried at 24 other places. Another learned potential climbed from 32 copies of the lowest tops. DFT tried 2 of the lowest paths, and a lower one may exist. Moves between sites and conformers are taken to be faster than the step. One calculator jumped between all these structures, which is the likely cause of any warning on its trajectory's energy.", "known_errors": ["Against 15 barriers of small molecules on Ru, Rh, Ir and NiAl, derived from measurements (three are those of functionals that match molecular beams, one of them RPBE), the mean absolute error was 0.41 eV (46% of the mean size) in rev-vdW-DF2, 0.50 (55%) in r²SCAN+rVV10, 0.35 (39%) in optB88-vdW and 0.16 (18%) in RPBE. On average rev-vdW-DF2 put the 7 from the gas 0.56 eV (77%) too low, the 5 splittings on the surface 0.29 eV (31%) too low and the 3 recombinations 0.28 eV (22%) too high. In rev-vdW-DF2, 29 differences between them of over 0.2 eV (0.87 on average) were 58% off, and 86% had the right sign. So rev-vdW-DF2 missed our pass mark (0.2 eV and 25%, with differences under 50% off and 85% right in sign). RPBE met it. Trends between faces are barely tested. No measured case had a halogen, a precursor or a large ligand, or was on Mo or a silicide.", "In all 26 whole reactions that were checked against tabulated enthalpies (of metal halides, carbonyls and RuO₄), all four methods put the way from the gaseous precursor to the film too far uphill, by a mean 1.6 to 1.9 eV a molecule (47% to 57% of the mean size). Their spread doesn't show this error, and how it's shared among the steps is unknown.", "A random 162 steps were searched again on PET-MAD alone, about three times as hard and from another seed. In rev-vdW-DF2 its top was over 0.1 eV lower (about 14% of a typical barrier) in 24, and that much higher in 11. Only 10 of the lower ones were converged saddles that lead to the products, and those were at most 0.5 eV lower.", "As a test of the program alone, VASP made r²SCAN+rVV10 single points on the same structures for 1099 steps of smaller fragments without spin. Its barriers differed from our DFT code's by a mean 0.004 eV (0.6% of their mean size), and by at most 0.03."], "outcome": "The top is a saddle that was converged on DFT's forces, with a negative curvature along its mode. DFT relaxations from its two sides gave the structures before and after it. Those could stop at 0.05 eV/Å, so either may be a shelf and no true minimum.", "top_above_the_reactants_eV": {"rev-vdW-DF2": 0.84, "r²SCAN+rVV10": 1.09, "optB88-vdW": 0.86, "RPBE": 0.92, "range": "0.25 eV, 27% of their mean size (0.25 eV without RPBE)"}, "reaction_energy_eV": {"rev-vdW-DF2": -0.61, "r²SCAN+rVV10": -0.65, "optB88-vdW": -0.65, "RPBE": -0.51, "range": "0.14 eV, 23% of their mean size (0.04 eV without RPBE)", "signs": "agree"}, "rates": {"about": "By transition-state theory, at kT/h over the highest in free energy of the top and the two sides, with no tunnelling, diffusion or count of equivalent paths. Where two fragments meet, a constant is per site, and is to be multiplied by both coverages. The adsorbate's atoms vibrate harmonically on a rigid slab, with imaginary modes and those under 50 cm⁻¹ raised to that, which understates the entropy of what is loosely bound.", "°C": [200, 300, 400], "forward": {"rev-vdW-DF2_zero_point_change_to_the_top_eV": -0.14, "rev-vdW-DF2_prefactor_over_the_top_at_300_°C_per_s": "1.4e+12", "log10_rate_constant_per_s": {"rev-vdW-DF2": [4.7, 6.0, 6.9], "r²SCAN+rVV10": [2.1, 3.8, 5.1], "optB88-vdW": [4.5, 5.9, 6.8], "RPBE": [3.8, 5.3, 6.3], "range": [2.6, 2.2, 1.8], "range_without_RPBE": [2.6, 2.2, 1.8]}}, "backward": {"rev-vdW-DF2_zero_point_change_to_the_top_eV": -0.08, "rev-vdW-DF2_prefactor_over_the_top_at_300_°C_per_s": "9.8e+12", "log10_rate_constant_per_s": {"rev-vdW-DF2": [-1.7, 0.9, 2.7], "r²SCAN+rVV10": [-4.7, -1.6, 0.6], "optB88-vdW": [-2.3, 0.4, 2.3], "RPBE": [-1.5, 1.1, 2.9], "range": [3.2, 2.7, 2.3], "range_without_RPBE": [3.0, 2.5, 2.1]}}}, "in_rev-vdW-DF2": {"apart": {"WO(OH)*": "W to 5 Si and 2 W; O to 1 Si", "WO2*": "W to 5 Si and 2 W; O to 1 Si (×2)", "H*": "H to 1 Si"}, "along_the_path": {"before": {"eV_against_the_top_on_the_structures_mesh": -0.8, "parting_O2–H3_Å": 0.97, "bonded": "W to 5 Si and 2 W; O to 1 Si"}, "top": {"eV_against_the_top_on_the_structures_mesh": 0.0, "parting_O2–H3_Å": 1.33, "bonded": "W to 5 Si and 2 W; H to 1 Si; O to 1 Si"}, "after": {"eV_against_the_top_on_the_structures_mesh": -1.12, "parting_O2–H3_Å": 3.18, "bonded": "W to 5 Si and 2 W; H to 1 Si; O to 1 Si"}}, "at_the_top": {"bonds_to_the_slab_Å": {"W1–Si(s)": [2.54, 2.55, 2.66, 2.88, 2.94], "W1–W(s)": [3.19, 3.27], "H3–Si(s)": [1.82], "O4–Si(s)": [1.71]}, "own_bonds_Å": {"W1–O2": 1.81, "W1–O4": 1.94}, "bader_charge_e": -0.83, "bader_charges_e": {"W1": 1.28, "O2": -0.92, "H3": 0.15, "O4": -1.33}, "work_function_eV": {"clean": 4.63, "with_it": 4.89}, "d_band_centre_of_the_bonded_atoms_when_clean_eV": -0.31, "largest_move_of_a_slab_atom_Å": 0.23, "wavenumbers_cm-1": "1492i 89 123 140 196 222 331 517 549 774 809 1068", "structure_Å": "W1 0.00 0.00 0.86; O2 0.20 1.40 1.99; H3 0.57 2.62 1.59; O4 0.59 -1.75 1.46; Si(s) -0.11 -0.19 -1.80; W(s) -0.87 2.23 -1.25; W(s) 2.34 -0.95 -1.21; Si(s) 1.54 1.45 -0.54; Si(s) -1.73 -1.84 -0.53; Si(s) -2.36 0.56 0.06; Si(s) 0.94 -2.67 0.07; Si(s) 0.90 3.78 0.23"}}, "doubts": ["Some of these results are doubtful; see the notes after them."], "notes_on_the_results": {"doubts": ["WO2* moves distant atoms of the slab by up to 0.41 Å, so its energy may include a change of the face itself."]}, "run_times": ["a search for a fragment's poses with the learned potential PET-MAD (88 atoms): 632 s on 16 vCPUs (AMD EPYC).", "a search for a step's saddles with the learned potential PET-MAD (88 atoms): 787 s on 16 vCPUs (AMD EPYC).", "rev-vdW-DF2 search for a saddle and its ends in our DFT code, with the learned potential PET-MAD choosing the steps (88 atoms): 608 s on 16 vCPUs (AMD EPYC).", "rev-vdW-DF2 relaxation of a slab in our DFT code (84 atoms): 26 s on 16 vCPUs (AMD EPYC).", "rev-vdW-DF2 single point on a slab in our DFT code, with a search for lower electronic states, 3 runs (84 to 88 atoms): 16 to 233 s each on 16 vCPUs (AMD EPYC).", "r²SCAN+rVV10 single point on a slab in our DFT code, with a search for lower electronic states, 2 runs (84 to 88 atoms): 82 to 143 s each on 16 vCPUs (AMD EPYC).", "optB88-vdW single point on a slab in our DFT code, with a search for lower electronic states, 2 runs (84 to 88 atoms): 29 to 61 s each on 16 vCPUs (AMD EPYC).", "RPBE single point on a slab in our DFT code, with a search for lower electronic states, 2 runs (84 to 88 atoms): 19 to 26 s each on 16 vCPUs (AMD EPYC).", "searches for saddles and their ends with a learned potential, and not DFT (88 atoms): 13 s on one shared H100.", "rev-vdW-DF2 force constants of an adsorbate by finite differences in our DFT code (88 atoms): 431 s on 16 vCPUs (AMD EPYC)."]}